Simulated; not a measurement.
{"formula": "Sr2Ge2S5", "space_group": "P2_1/c", "property": "spin–orbit splittings at the band edges", "method": {"name": "r²SCAN with spin–orbit coupling", "program": "dft", "known_error": "In our tests on 11 semiconductors with no atom heavier than tellurium, r²SCAN's split-off energies were typically 5% under the measured ones (in Carrier and Wei, arXiv:cond-mat/0403409), while its gaps are usually too narrow, and its spin splittings have had only one test against measurement (Sakano et al., arXiv:1205.3005)."}, "notes": ["The bands, and so the gap, were made self-consistent with spin–orbit coupling, with no atom moved.", "The crystal has an inversion, which with time reversal keeps every level twofold, so no band's spins are split.", "Coordinates of k are in the reciprocal axes of the conventional cell.", "The remaining notes are on the crystal's structure and ground state.", "The gap in r²SCAN is typically 20 to 30% too narrow, by our tests."], "values": {"r²SCAN_gap_without_the_coupling_eV": 2.48, "r²SCAN_gap_with_the_coupling_eV": 2.48, "valence_top_at": "near k = (0.46, 0, −0.04)", "conduction_bottom_at": "zone-boundary point k = (0.5, 0, 0)", "valence_spin_splitting_meV": 0, "valence_spin_splitting_coefficient_α_eV_Å": 0, "conduction_spin_splitting_meV": 0, "conduction_spin_splitting_coefficient_α_eV_Å": 0}, "structure": {"cell": {"a": 8.154, "b": 11.908, "c": 11.674, "beta": 130.03}, "sites": [["Sr", "4e", 0.0016, 0.1642, 0.4575], ["Sr", "4e", 0.4781, 0.6974, 0.5269], ["Ge", "4e", 0.1528, 0.0521, 0.16], ["Ge", "4e", 0.4812, 0.018, 0.6884], ["S", "4e", 0.0541, 0.2018, 0.2112], ["S", "4e", 0.0903, 0.0882, 0.9401], ["S", "4e", 0.2554, 0.5557, 0.9655], ["S", "4e", 0.3328, 0.512, 0.2916], ["S", "4e", 0.4907, 0.7054, 0.7985]], "relaxed_in": "r²SCAN", "starting_structure": "a guess, made by putting other elements into another crystal's structure, and relaxing or resizing it with learned potentials"}, "ground_state": {"method": "r²SCAN", "program": "dft", "energy_above_hull_meV_per_atom": 0, "magnetic_order": "none"}, "notes_on_the_results": {"notes": ["Without the coupling, neither edge is a threefold level that lies clear of the other bands, so no split-off energy is given."]}, "run_times": {"this_property": ["r²SCAN+SOC single point with band energies (36 atoms, 12 k-points, with a search for the band edges over many further k-points): 52 s on 16 vCPUs (AMD EPYC)."]}}